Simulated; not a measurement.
{"formula": "(NH4)2RuCl6", "space_group": "Fm-3m", "property": "effective masses", "method": {"name": "r²SCAN+rVV10 without spin–orbit coupling or phonons, as the bare bands' conductivity masses, averaged over each edge's carriers at 300 K", "program": "The DFT code and BoltzTraP2 26.3.1"}, "notes": ["The distance to the next band is the least at one k-point, among the states within 0.1 eV of the edge.", "The masses are averaged over magnetic domains.", "A density-of-states mass is that of one band with both spins which would hold as many carriers.", "The moments are held in their order, which a real crystal may have lost at 300 K. Another order, even of nearly the same energy, can halve or double a heavy mass.", "Coordinates of k are in the reciprocal axes of the conventional cell.", "The remaining notes are on the crystal's structure and ground state.", "Without a U, the gap in r²SCAN+rVV10 of a compound with moments on an open d shell can be several times too narrow.", "r²SCAN+rVV10 can choose the wrong magnetic order, or give one to a crystal that really has none."], "caution": "Some of these results are doubtful; see the notes after them.", "values": {"electron_mass_mₑ": 2.8, "electron_density_of_states_mass_mₑ": 2.8, "effective_density_of_conduction_states_at_300_K_per_cm3": 1.2e+20, "conduction_bottom_at": "Γ", "distance_to_the_next_conduction_band_of_its_spin_eV": 0.0, "distance_to_the_conduction_bottom_of_the_other_spin_eV": 1.17, "hole_mass_mₑ": 4.4, "hole_density_of_states_mass_mₑ": 7.7, "effective_density_of_valence_states_at_300_K_per_cm3": 5.3e+20, "valence_top_at": "near k = (0.96, 0.5, 0.04)", "distance_to_the_next_valence_band_of_its_spin_eV": 1.06, "distance_to_the_valence_top_of_the_other_spin_eV": 0.54}, "structure": {"cell": {"a": 9.711}, "sites": [["N", "8c", 0.25, 0.25, 0.25], ["H", "32f", 0.3109, 0.3109, 0.3109], ["Ru", "4a", 0, 0, 0], ["Cl", "24e", 0.2404, 0, 0]], "relaxed_in": "r²SCAN+rVV10", "starting_structure": "a calculated one from the Open Quantum Materials Database"}, "ground_state": {"method": "r²SCAN+rVV10", "program": "dft", "energy_above_hull_meV_per_atom": 0, "magnetic_order": "ferromagnetic"}, "notes_on_the_results": {"notes": ["Two bands of one spin meet at the conduction bottom, to within 5 meV.", "The gap of these bands, 0.26 eV, is well under HSE06's, 1.64, so their edges may be other states than the real ones, or have other shapes.", "The remaining notes are on the crystal's structure and ground state.", "A distortion to a lower symmetry strains the crystal by up to 0.5% and shifts atoms by up to 0.01 Å, which is averaged out in the structure that is given.", "The ground state leaves out spin–orbit coupling, which is strong on Ru, and can change or remove the moments, and with them the order and any gap."], "on_the_method": {"known_error": "We have no test on magnets or on crystals of molecules or on bands as narrow as its holes', whose masses depend strongly on the functional, and whose real carriers often hop as small polarons."}}, "run_times": {"this_property": ["r²SCAN+rVV10 single point with band energies, 5 runs (17 atoms, 6×6×6 k-mesh, spin-polarised): from 9 s (bands at 32 k-points) to 23 s (bands at 320 k-points) on 16 vCPUs (AMD EPYC), summing to 82 s.", "BoltzTraP2, band interpolation and Boltzmann transport (17 atoms, 3 bands, 415 irreducible k-points): 4 s on 4 vCPUs (Intel Xeon).", "Together these used 22 vCPU-minutes."]}}